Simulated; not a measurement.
{"material": "Bi(0001) on Ti-ended Ti₃SiC₂(0001) (312 MAX structure)", "family": "metal films on conducting carbides and nitrides", "design": {"metal": "Bi(0001)", "substrate": "Ti3SiC2(0001):Ti"}, "interface": "Bi(0001) on Ti-ended Ti₃SiC₂(0001) (312 MAX structure)", "metal_structure": "α-arsenic", "model": "A clean film on a clean face, at 0 K. It is strained to a common cell with at least six of its atoms to a layer, and never to a smaller one or a multiple of that, even where the two lattices match, so it usually meets the face at many different sites. The work of adhesion is the work to part them, or twice the metal's surface energy if that is less. The contact angle follows from it by the Young–Dupré equation.", "method": "r²SCAN+rVV10 with PAW at 450 eV, in the DFT code. The learned potential PET-MAD searched for the face's reconstruction and the film's placing, and DFT relaxed the lowest that it found, with the ceramic's lower half held and the film's outer layers rigid. There is no dipole correction. Each material's crystal and surface energy, and an insulator's band edges, were calculated once beforehand, and aren't among this design's timed runs.", "check_against_measurements": {"summary": "The work of adhesion was compared with published wetting, mostly read at second hand (Samsonov 1980, Xiao 1996, Nicholas 1998, Frage 2002, and others). Nearly all is of liquid drops, whose works were divided by 0.78, the median ratio of the liquids' measured tensions to the calculated surface energies. Only six pairs on these crystals were scored, too few for a verdict. Changes between Ag, Cu, Co and Ni on TiN were 0.89 J/m² off, against 1.68 for predicting none. The one change of substrate was 2.7 J/m² off, against a single doubtful angle for Co on ZrN, so the least change is supported only for a change of metal. On TiN and TiC, Ag, Cu, Co and Sn came out 0.5 to 1.2 J/m² too high. Pairs that reacted in the laboratory or were disputed were left out, though some are allowed here, such as Co on TiC. The angle was not scored, and the height is unchecked. Those six are all on the rock salt structure. Two that were found later, Cu on Mo₂C and Ag on Ti₂SnC, were missed by 0.1 and 0.2 J/m². The second was calculated to wet fully, so its value is just twice silver's surface energy. The other structures are unchecked, as are films of Sb, Bi and compounds.", "properties": {"work of adhesion": {"bar": "missed, with an error in a change of 1.30 J/m² where at most 0.45 was allowed, on 4 independent changes where 8 were needed", "least_change_taken_as_resolved": "1.5 J/m²"}}}, "warnings": ["This face's ending names its highest atoms, or an ionic crystal's highest cation, which needn't make up its whole outer plane.", "There is no spin–orbit coupling, which weakens the bonds of metallic bismuth, and lowers the conduction edge of a compound of lead or bismuth."], "work_of_adhesion_J_per_m2": 0.62, "work_to_part_J_per_m2": 1.84, "work_to_part_before_sides_relax_J_per_m2": 1.97, "work_to_part_by_PET_MAD_J_per_m2": 1.66, "given_back_as_sides_relax_J_per_m2": {"film": 0.1, "ceramic": 0.03}, "contact_angle_degrees": 0, "metal_surface_energy_J_per_m2": 0.31, "ceramic_surface_energy_mean_of_both_faces_J_per_m2": 3.21, "first_layer_above_highest_ceramic_atom_angstrom": 2.43, "first_layer_to_nearest_ceramic_atom": {"Bi–Ti": {"least_angstrom": 2.71, "mean_angstrom": 2.79, "film_atoms": 7, "film_atoms_near_the_least": 7, "near_means_within_angstrom": 0.35}, "Bi–C": {"least_angstrom": 3.58, "mean_angstrom": 3.72, "film_atoms": 7, "film_atoms_near_the_least": 7, "near_means_within_angstrom": 0.35}, "Bi–Si": {"least_angstrom": 9.25, "mean_angstrom": 9.33, "film_atoms": 7, "film_atoms_near_the_least": 7, "near_means_within_angstrom": 0.35}}, "in_the_top_angstrom_of_a_cell_of_the_bare_face": "1 Ti", "area_angstrom2": 121.8, "film_principal_strains": [0.0488, -0.0629], "angle_as_laid_between_film_shortest_in_plane_bond_and_face_shortest_repeat_degrees": 9.8, "k_mesh": [3, 2, 1], "crystals": ["Ti₃SiC₂ is indexed in P63/mmc, with a = 3.062 Å, c = 17.650 Å, as DFT relaxed it. It started from the Crystallography Open Database's entry 9009647, which PET-MAD relaxed first.", "Bi is indexed in R-3m, with a = 4.521 Å, c = 12.034 Å, as DFT relaxed it. It started from the Crystallography Open Database's entry 9009658, which PET-MAD relaxed first."], "structure_relaxed_by_PET_MAD": {"cell_angstrom": [[7.654, -2.651, 0.0], [7.654, 13.257, 0.0], [0.0, 0.0, 38.923]], "elements": ["Ti", "Ti", "Ti", "Ti", "Ti", "Ti", "Ti", "Ti", "Ti", "Ti", "Ti", "Ti", "Ti", "Ti", "Ti", "C", "C", "C", "C", "C", "C", "C", "C", "C", "C", "C", "C", "C", "C", "C", "Ti", "Ti", "Ti", "Ti", "Ti", "Ti", "Ti", "Ti", "Ti", "Ti", "Ti", "Ti", "Ti", "Ti", "Ti", "C", "C", "C", "C", "C", "C", "C", "C", "C", "C", "C", "C", "C", "C", "C", "Ti", "Ti", "Ti", "Ti", "Ti", "Ti", "Ti", "Ti", "Ti", "Ti", "Ti", "Ti", "Ti", "Ti", "Ti", "Si", "Si", "Si", "Si", "Si", "Si", "Si", "Si", "Si", "Si", "Si", "Si", "Si", "Si", "Si", "Ti", "Ti", "Ti", "Ti", "Ti", "Ti", "Ti", "Ti", "Ti", "Ti", "Ti", "Ti", "Ti", "Ti", "Ti", "C", "C", "C", "C", "C", "C", "C", "C", "C", "C", "C", "C", "C", "C", "C", "Ti", "Ti", "Ti", "Ti", "Ti", "Ti", "Ti", "Ti", "Ti", "Ti", "Ti", "Ti", "Ti", "Ti", "Ti", "C", "C", "C", "C", "C", "C", "C", "C", "C", "C", "C", "C", "C", "C", "C", "Ti", "Ti", "Ti", "Ti", "Ti", "Ti", "Ti", "Ti", "Ti", "Ti", "Ti", "Ti", "Ti", "Ti", "Ti", "Si", "Si", "Si", "Si", "Si", "Si", "Si", "Si", "Si", "Si", "Si", "Si", "Si", "Si", "Si", "Bi", "Bi", "Bi", "Bi", "Bi", "Bi", "Bi", "Bi", "Bi", "Bi", "Bi", "Bi", "Bi", "Bi", "Bi", "Bi", "Bi", "Bi", "Bi", "Bi", "Bi", "Bi", "Bi", "Bi", "Bi", "Bi", "Bi", "Bi", "Bi", "Bi", "Bi", "Bi", "Bi", "Bi", "Bi", "Bi", "Bi", "Bi", "Bi", "Bi", "Bi", "Bi"], "positions_angstrom": [[10.718, 6.167, 21.22], [6.102, 8.825, 21.25], [9.166, 8.821, 21.304], [9.177, 3.535, 21.232], [4.591, 6.184, 21.25], [7.638, 6.176, 21.15], [7.646, 0.874, 21.27], [3.045, 3.524, 21.32], [6.134, 3.533, 21.207], [6.123, -1.767, 21.197], [1.525, 0.871, 21.174], [4.602, 0.874, 21.252], [12.25, 8.836, 21.277], [7.648, 11.479, 21.19], [10.702, 11.483, 21.283], [12.237, 7.068, 20.187], [7.65, 9.704, 20.2], [10.709, 9.712, 20.259], [10.712, 4.393, 20.182], [6.115, 7.076, 20.165], [9.196, 7.066, 20.2], [9.187, 1.755, 20.234], [4.579, 4.416, 20.228], [7.651, 4.403, 20.164], [7.662, -0.874, 20.176], [3.07, 1.762, 20.201], [6.117, 1.762, 20.18], [13.762, 9.724, 20.189], [9.182, 12.345, 20.178], [4.586, -0.891, 20.189], [6.111, 10.598, 18.891], [9.193, 10.583, 18.897], [12.228, 10.598, 18.896], [4.59, 7.949, 18.886], [7.658, 7.962, 18.885], [10.713, 7.96, 18.903], [3.061, 5.283, 18.899], [6.107, 5.295, 18.873], [9.19, 5.292, 18.875], [1.539, 2.66, 18.893], [4.58, 2.65, 18.9], [7.657, 2.633, 18.888], [7.648, 13.25, 18.873], [3.065, -0.014, 18.889], [6.122, 0.004, 18.888], [10.713, 6.184, 17.592], [6.12, 8.834, 17.586], [9.185, 8.832, 17.592], [9.184, 3.524, 17.591], [4.586, 6.178, 17.589], [7.65, 6.18, 17.592], [7.654, 0.877, 17.588], [3.06, 3.529, 17.592], [6.12, 3.525, 17.593], [6.116, -1.774, 17.595], [1.53, 0.878, 17.595], [4.589, 0.879, 17.591], [12.24, 8.833, 17.595], [7.652, 11.479, 17.596], [10.711, 11.48, 17.593], [12.241, 7.068, 16.49], [7.65, 9.72, 16.49], [10.713, 9.718, 16.488], [10.713, 4.414, 16.49], [6.121, 7.067, 16.488], [9.182, 7.066, 16.491], [9.183, 1.763, 16.488], [4.589, 4.412, 16.489], [7.651, 4.413, 16.491], [7.651, -0.888, 16.492], [3.058, 1.761, 16.492], [6.119, 1.764, 16.49], [13.772, 9.717, 16.495], [9.181, 12.367, 16.494], [4.59, -0.888, 16.492], [6.121, 10.608, 14.457], [9.181, 10.606, 14.456], [12.249, 10.603, 14.457], [4.588, 7.952, 14.456], [7.654, 7.951, 14.456], [10.712, 7.951, 14.456], [3.061, 5.3, 14.456], [6.124, 5.298, 14.456], [9.181, 5.3, 14.456], [1.53, 2.646, 14.456], [4.589, 2.647, 14.456], [7.65, 2.651, 14.456], [-0.004, -0.004, 14.457], [3.058, -0.004, 14.457], [6.121, -0.006, 14.457], [12.246, 7.07, 12.421], [7.654, 9.722, 12.421], [10.715, 9.722, 12.421], [10.715, 4.419, 12.421], [6.123, 7.07, 12.421], [9.185, 7.07, 12.421], [9.185, 1.768, 12.421], [4.592, 4.419, 12.421], [7.654, 4.419, 12.421], [7.654, -0.884, 12.421], [3.062, 1.768, 12.421], [6.123, 1.768, 12.421], [13.777, 9.722, 12.421], [9.185, 12.373, 12.421], [4.592, -0.884, 12.421], [10.715, 6.186, 11.312], [6.123, 8.838, 11.312], [9.184, 8.838, 11.312], [9.184, 3.535, 11.312], [4.592, 6.186, 11.312], [7.654, 6.186, 11.312], [7.654, 0.884, 11.312], [3.061, 3.535, 11.312], [6.123, 3.535, 11.312], [6.123, -1.768, 11.312], [1.531, 0.884, 11.312], [4.592, 0.884, 11.312], [12.246, 8.838, 11.312], [7.654, 11.489, 11.312], [10.715, 11.489, 11.312], [6.123, 10.605, 10.032], [9.185, 10.605, 10.032], [12.246, 10.605, 10.032], [4.592, 7.954, 10.032], [7.654, 7.954, 10.032], [10.715, 7.954, 10.032], [3.062, 5.303, 10.032], [6.123, 5.303, 10.032], [9.185, 5.303, 10.032], [1.531, 2.651, 10.032], [4.592, 2.651, 10.032], [7.654, 2.651, 10.032], [0.0, -0.0, 10.032], [3.062, -0.0, 10.032], [6.123, -0.0, 10.032], [12.246, 7.07, 8.748], [7.654, 9.721, 8.748], [10.715, 9.721, 8.748], [10.715, 4.419, 8.748], [6.123, 7.07, 8.748], [9.184, 7.07, 8.748], [9.185, 1.767, 8.748], [4.592, 4.419, 8.748], [7.654, 4.419, 8.748], [7.654, -0.884, 8.748], [3.062, 1.767, 8.748], [6.123, 1.767, 8.748], [13.777, 9.721, 8.748], [9.184, 12.373, 8.748], [4.592, -0.884, 8.748], [10.715, 6.186, 7.644], [6.123, 8.838, 7.644], [9.184, 8.838, 7.644], [9.184, 3.535, 7.644], [4.592, 6.186, 7.644], [7.654, 6.186, 7.644], [7.654, 0.884, 7.644], [3.061, 3.535, 7.644], [6.123, 3.535, 7.644], [6.123, -1.768, 7.644], [1.53, 0.884, 7.644], [4.592, 0.884, 7.644], [12.246, 8.838, 7.644], [7.654, 11.489, 7.644], [10.715, 11.489, 7.644], [13.775, 7.952, 5.5], [9.183, 10.604, 5.5], [12.244, 10.604, 5.5], [12.244, 5.301, 5.5], [7.652, 7.952, 5.5], [10.714, 7.952, 5.5], [10.714, 2.65, 5.5], [6.121, 5.301, 5.5], [9.183, 5.301, 5.5], [9.183, -0.002, 5.5], [4.591, 2.65, 5.5], [7.652, 2.65, 5.5], [15.306, 10.604, 5.5], [3.06, -0.002, 5.5], [6.122, -0.002, 5.5], [11.447, 7.273, 23.736], [7.069, 6.623, 23.79], [10.558, 3.047, 23.712], [12.555, 11.364, 23.741], [16.093, 8.014, 23.739], [13.672, 15.522, 23.733], [16.936, 12.415, 23.748], [13.413, 8.894, 25.411], [9.057, 8.265, 25.507], [12.363, 4.798, 25.522], [14.49, 13.155, 25.501], [10.239, 12.43, 25.48], [7.998, 4.033, 25.361], [18.918, 13.882, 25.515], [14.385, 6.52, 27.799], [10.011, 5.763, 27.799], [5.638, 5.005, 27.799], [15.478, 10.686, 27.799], [11.105, 9.929, 27.799], [16.572, 14.853, 27.799], [12.198, 14.095, 27.799], [11.834, 7.404, 29.412], [7.46, 6.646, 29.412], [10.74, 3.238, 29.412], [12.927, 11.57, 29.412], [16.207, 8.161, 29.412], [14.02, 15.737, 29.412], [17.301, 12.328, 29.412], [13.656, 9.045, 31.81], [9.282, 8.288, 31.81], [12.562, 4.879, 31.81], [14.749, 13.212, 31.81], [10.376, 12.454, 31.81], [8.189, 4.121, 31.81], [19.123, 13.969, 31.81], [14.385, 6.52, 33.423], [10.011, 5.763, 33.423], [5.638, 5.005, 33.423], [15.478, 10.686, 33.423], [11.105, 9.929, 33.423], [16.572, 14.853, 33.423], [12.198, 14.095, 33.423]]}, "structure_relaxed_by_DFT": {"cell_angstrom": [[7.654, -2.651, 0.0], [7.654, 13.257, 0.0], [0.0, 0.0, 38.923]], "elements": ["Ti", "Ti", "Ti", "Ti", "Ti", "Ti", "Ti", "Ti", "Ti", "Ti", "Ti", "Ti", "Ti", "Ti", "Ti", "C", "C", "C", "C", "C", "C", "C", "C", "C", "C", "C", "C", "C", "C", "C", "Ti", "Ti", "Ti", "Ti", "Ti", "Ti", "Ti", "Ti", "Ti", "Ti", "Ti", "Ti", "Ti", "Ti", "Ti", "C", "C", "C", "C", "C", "C", "C", "C", "C", "C", "C", "C", "C", "C", "C", "Ti", "Ti", "Ti", "Ti", "Ti", "Ti", "Ti", "Ti", "Ti", "Ti", "Ti", "Ti", "Ti", "Ti", "Ti", "Si", "Si", "Si", "Si", "Si", "Si", "Si", "Si", "Si", "Si", "Si", "Si", "Si", "Si", "Si", "Ti", "Ti", "Ti", "Ti", "Ti", "Ti", "Ti", "Ti", "Ti", "Ti", "Ti", "Ti", "Ti", "Ti", "Ti", "C", "C", "C", "C", "C", "C", "C", "C", "C", "C", "C", "C", "C", "C", "C", "Ti", "Ti", "Ti", "Ti", "Ti", "Ti", "Ti", "Ti", "Ti", "Ti", "Ti", "Ti", "Ti", "Ti", "Ti", "C", "C", "C", "C", "C", "C", "C", "C", "C", "C", "C", "C", "C", "C", "C", "Ti", "Ti", "Ti", "Ti", "Ti", "Ti", "Ti", "Ti", "Ti", "Ti", "Ti", "Ti", "Ti", "Ti", "Ti", "Si", "Si", "Si", "Si", "Si", "Si", "Si", "Si", "Si", "Si", "Si", "Si", "Si", "Si", "Si", "Bi", "Bi", "Bi", "Bi", "Bi", "Bi", "Bi", "Bi", "Bi", "Bi", "Bi", "Bi", "Bi", "Bi", "Bi", "Bi", "Bi", "Bi", "Bi", "Bi", "Bi", "Bi", "Bi", "Bi", "Bi", "Bi", "Bi", "Bi", "Bi", "Bi", "Bi", "Bi", "Bi", "Bi", "Bi", "Bi", "Bi", "Bi", "Bi", "Bi", "Bi", "Bi"], "positions_angstrom": [[10.718, 6.167, 21.179], [6.108, 8.847, 21.241], [9.168, 8.831, 21.259], [9.171, 3.549, 21.197], [4.598, 6.199, 21.236], [7.648, 6.193, 21.121], [7.634, 0.893, 21.243], [3.047, 3.517, 21.274], [6.122, 3.534, 21.166], [6.126, -1.741, 21.164], [1.526, 0.88, 21.132], [4.586, 0.877, 21.222], [12.246, 8.827, 21.239], [7.636, 11.498, 21.17], [10.708, 11.499, 21.249], [12.249, 7.074, 20.155], [7.647, 9.712, 20.176], [10.709, 9.723, 20.218], [10.715, 4.404, 20.158], [6.11, 7.091, 20.155], [9.197, 7.083, 20.167], [9.182, 1.76, 20.202], [4.575, 4.43, 20.2], [7.647, 4.414, 20.143], [7.653, -0.86, 20.152], [3.072, 1.775, 20.161], [6.115, 1.762, 20.15], [13.76, 9.735, 20.171], [9.183, 12.355, 20.159], [4.578, -0.878, 20.157], [6.113, 10.605, 18.848], [9.187, 10.596, 18.855], [12.231, 10.606, 18.853], [4.59, 7.959, 18.844], [7.65, 7.97, 18.843], [10.714, 7.964, 18.854], [3.06, 5.296, 18.86], [6.107, 5.306, 18.831], [9.189, 5.301, 18.828], [1.53, 2.666, 18.846], [4.582, 2.654, 18.848], [7.652, 2.644, 18.841], [7.647, 13.259, 18.826], [3.064, -0.002, 18.839], [6.116, 0.011, 18.84], [10.713, 6.191, 17.581], [6.119, 8.842, 17.582], [9.184, 8.84, 17.587], [9.181, 3.534, 17.584], [4.586, 6.189, 17.584], [7.649, 6.19, 17.581], [7.65, 0.885, 17.58], [3.058, 3.538, 17.586], [6.118, 3.537, 17.581], [6.116, -1.765, 17.582], [1.527, 0.887, 17.58], [4.587, 0.888, 17.58], [12.241, 8.842, 17.587], [7.649, 11.489, 17.586], [10.708, 11.488, 17.587], [12.243, 7.074, 16.48], [7.652, 9.725, 16.482], [10.712, 9.724, 16.478], [10.714, 4.419, 16.48], [6.118, 7.073, 16.478], [9.181, 7.075, 16.482], [9.182, 1.77, 16.478], [4.586, 4.42, 16.482], [7.652, 4.42, 16.481], [7.65, -0.881, 16.479], [3.058, 1.771, 16.479], [6.119, 1.77, 16.475], [13.77, 9.721, 16.484], [9.181, 12.373, 16.481], [4.586, -0.884, 16.483], [6.13, 10.608, 14.442], [9.179, 10.61, 14.441], [12.253, 10.619, 14.442], [4.584, 7.963, 14.44], [7.651, 7.958, 14.441], [10.708, 7.948, 14.441], [3.055, 5.302, 14.441], [6.123, 5.298, 14.441], [9.188, 5.306, 14.441], [1.536, 2.652, 14.441], [4.591, 2.664, 14.44], [7.649, 2.664, 14.44], [-0.011, 0.001, 14.442], [3.053, -0.002, 14.441], [6.116, -0.015, 14.44], [12.246, 7.07, 12.421], [7.654, 9.722, 12.421], [10.715, 9.722, 12.421], [10.715, 4.419, 12.421], [6.123, 7.07, 12.421], [9.185, 7.07, 12.421], [9.185, 1.768, 12.421], [4.592, 4.419, 12.421], [7.654, 4.419, 12.421], [7.654, -0.884, 12.421], [3.062, 1.768, 12.421], [6.123, 1.768, 12.421], [13.777, 9.722, 12.421], [9.185, 12.373, 12.421], [4.592, -0.884, 12.421], [10.715, 6.186, 11.312], [6.123, 8.838, 11.312], [9.184, 8.838, 11.312], [9.184, 3.535, 11.312], [4.592, 6.186, 11.312], [7.654, 6.186, 11.312], [7.654, 0.884, 11.312], [3.061, 3.535, 11.312], [6.123, 3.535, 11.312], [6.123, -1.768, 11.312], [1.531, 0.884, 11.312], [4.592, 0.884, 11.312], [12.246, 8.838, 11.312], [7.654, 11.489, 11.312], [10.715, 11.489, 11.312], [6.123, 10.605, 10.032], [9.185, 10.605, 10.032], [12.246, 10.605, 10.032], [4.592, 7.954, 10.032], [7.654, 7.954, 10.032], [10.715, 7.954, 10.032], [3.062, 5.303, 10.032], [6.123, 5.303, 10.032], [9.185, 5.303, 10.032], [1.531, 2.651, 10.032], [4.592, 2.651, 10.032], [7.654, 2.651, 10.032], [0.0, -0.0, 10.032], [3.062, -0.0, 10.032], [6.123, -0.0, 10.032], [12.246, 7.07, 8.748], [7.654, 9.721, 8.748], [10.715, 9.721, 8.748], [10.715, 4.419, 8.748], [6.123, 7.07, 8.748], [9.184, 7.07, 8.748], [9.185, 1.767, 8.748], [4.592, 4.419, 8.748], [7.654, 4.419, 8.748], [7.654, -0.884, 8.748], [3.062, 1.767, 8.748], [6.123, 1.767, 8.748], [13.777, 9.721, 8.748], [9.184, 12.373, 8.748], [4.592, -0.884, 8.748], [10.715, 6.186, 7.644], [6.123, 8.838, 7.644], [9.184, 8.838, 7.644], [9.184, 3.535, 7.644], [4.592, 6.186, 7.644], [7.654, 6.186, 7.644], [7.654, 0.884, 7.644], [3.061, 3.535, 7.644], [6.123, 3.535, 7.644], [6.123, -1.768, 7.644], [1.53, 0.884, 7.644], [4.592, 0.884, 7.644], [12.246, 8.838, 7.644], [7.654, 11.489, 7.644], [10.715, 11.489, 7.644], [13.775, 7.952, 5.5], [9.183, 10.604, 5.5], [12.244, 10.604, 5.5], [12.244, 5.301, 5.5], [7.652, 7.952, 5.5], [10.714, 7.952, 5.5], [10.714, 2.65, 5.5], [6.121, 5.301, 5.5], [9.183, 5.301, 5.5], [9.183, -0.002, 5.5], [4.591, 2.65, 5.5], [7.652, 2.65, 5.5], [15.306, 10.604, 5.5], [3.06, -0.002, 5.5], [6.122, -0.002, 5.5], [11.404, 7.283, 23.675], [7.167, 6.496, 23.773], [10.449, 3.015, 23.68], [12.582, 11.387, 23.71], [16.078, 7.986, 23.703], [13.687, 15.568, 23.691], [17.034, 12.257, 23.728], [13.367, 8.875, 25.354], [9.008, 8.262, 25.519], [12.385, 4.758, 25.342], [14.546, 13.211, 25.395], [10.277, 12.357, 25.508], [7.94, 4.005, 25.549], [18.875, 13.882, 25.485], [14.404, 6.523, 27.702], [10.031, 5.765, 27.702], [5.657, 5.008, 27.702], [15.498, 10.689, 27.702], [11.124, 9.932, 27.702], [16.591, 14.856, 27.702], [12.218, 14.098, 27.702], [11.853, 7.407, 29.315], [7.48, 6.649, 29.315], [10.76, 3.24, 29.315], [12.947, 11.573, 29.315], [16.227, 8.164, 29.315], [14.04, 15.74, 29.315], [17.32, 12.331, 29.315], [13.676, 9.048, 31.714], [9.302, 8.29, 31.714], [12.582, 4.882, 31.714], [14.769, 13.214, 31.714], [10.395, 12.457, 31.714], [8.208, 4.124, 31.714], [19.142, 13.972, 31.714], [14.404, 6.523, 33.326], [10.031, 5.765, 33.326], [5.657, 5.008, 33.326], [15.498, 10.689, 33.326], [11.124, 9.932, 33.326], [16.591, 14.856, 33.326], [12.218, 14.098, 33.326]]}, "work_of_adhesion_is_capped": "The calculated work to part is larger than the metal's own work of cohesion, so the work of adhesion is the latter. The work to part is the interface's, and a margin of under about 0.1 J/m² doesn't settle which would break first.", "run_times": ["search of a film's placings with PET-MAD (222 atoms): 228 s on 16 vCPUs (AMD EPYC).", "r²SCAN+rVV10 relaxation of a slab (222 atoms): 335 s on 60 vCPUs (AMD EPYC).", "r²SCAN+rVV10 relaxation of a slab, 4 runs (42 to 180 atoms): 46 to 927 s each on 16 vCPUs (AMD EPYC)."]}